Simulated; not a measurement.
{"formula": "C12H13Cl3N4O", "space_group": "P-1", "property": "band gap", "method": {"name": "HSE06, without phonons or spin–orbit coupling, but for the values that name the coupling", "program": "dft", "known_error": ""}, "notes": ["Coordinates of k are in the reciprocal axes of the conventional cell."], "values": {"band_gap_eV": 2.6, "gap_type": "indirect", "valence_top_at": "zone-boundary point k = (0, 0.5, 0)", "conduction_bottom_at": "zone-boundary point k = (0.5, −0.5, 0)", "least_direct_gap_eV": 2.81, "least_direct_gap_at": "zone-boundary point k = (0.5, −0.5, 0)", "band_gap_with_spin_orbit_eV": 2.6}, "structure": {"cell": {"a": 5.891, "b": 11.378, "c": 11.494, "alpha": 111.74, "beta": 98.71, "gamma": 96.07}, "sites": [["C", "2i", 0.0167, 0.2455, 0.4886], ["C", "2i", 0.0187, 0.2932, 0.9707], ["C", "2i", 0.0607, 0.2904, 0.3953], ["C", "2i", 0.1262, 0.1477, 0.5035], ["C", "2i", 0.217, 0.24, 0.3199], ["C", "2i", 0.2788, 0.0955, 0.427], ["C", "2i", 0.2922, 0.6254, 0.438], ["C", "2i", 0.3343, 0.1425, 0.335], ["C", "2i", 0.4024, 0.6132, 0.3366], ["C", "2i", 0.3962, 0.0073, 0.7204], ["C", "2i", 0.4136, 0.4543, 0.7076], ["C", "2i", 0.4566, 0.8594, 0.8333], ["H", "2i", 0.026, 0.6354, 0.6195], ["H", "2i", 0.0747, 0.6875, 0.1073], ["H", "2i", 0.0879, 0.1119, 0.5746], ["H", "2i", 0.2495, 0.2774, 0.249], ["H", "2i", 0.3135, 0.981, 0.6203], ["H", "2i", 0.2606, 0.0242, 0.7762], ["H", "2i", 0.3163, 0.5871, 0.5113], ["H", "2i", 0.3539, 0.0164, 0.4373], ["H", "2i", 0.3065, 0.897, 0.8677], ["H", "2i", 0.3952, 0.1086, 0.0852], ["H", "2i", 0.3552, 0.4347, 0.7866], ["H", "2i", 0.4142, 0.7546, 0.7954], ["H", "2i", 0.4787, 0.9031, 0.248], ["O", "2i", 0.3253, 0.5265, 0.665], ["N", "2i", 0.1539, 0.7391, 0.3304], ["N", "2i", 0.1407, 0.7043, 0.4318], ["N", "2i", 0.3116, 0.6846, 0.2748], ["N", "2i", 0.4959, 0.0964, 0.2651], ["Cl", "2i", 0.0707, 0.6161, 0.8874], ["Cl", "2i", 0.0577, 0.8739, 0.0665], ["Cl", "2i", 0.3222, 0.336, 0.9844]], "relaxed_in": "r²SCAN+rVV10", "starting_structure": "a measured one from the Crystallography Open Database"}, "ground_state": {"method": "r²SCAN+rVV10", "program": "dft", "energy_above_hull_meV_per_atom": 383, "band_gap_eV": 1.85, "magnetic_order": "none"}, "notes_on_the_results": {"notes": ["Spin–orbit coupling doesn't change the gap in r²SCAN on this structure, and so is taken not to change HSE06's.", "The remaining notes are on the crystal's structure and ground state.", "Its volume ends 8% smaller and its cell's c ends 6% shorter than in the measured structure from which it began. The calculation leaves out thermal and zero-point expansion."]}, "run_times": {"this_property": ["HSE06 single point with band energies (66 atoms, 16 k-points, bands at 5 k-points): 67 s on 32 vCPUs (Intel Xeon).", "r²SCAN single point, 2 runs (66 atoms): 13 s (16 k-points) and 21 s (63 k-points) on 16 vCPUs.", "r²SCAN single point with band energies, 2 runs (66 atoms, 16 k-points): 21 s (bands at 82 k-points) and 58 s (bands at 61 k-points) on 16 vCPUs.", "r²SCAN+SOC single point with band energies (66 atoms, 16 k-points, with a search for the band edges over many further k-points): 25 s on 16 vCPUs (AMD EPYC).", "Together these used 73 vCPU-minutes.", "Of these, the runs added for a study of the band edges with spin–orbit coupling (methods run: r²SCAN, r²SCAN+SOC) used 37 vCPU-minutes.", "A calculation may also rest on runs that weren't added for it."]}}